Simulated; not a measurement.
{"formula": "ScCoGe", "space_group": "Pnma", "property": "orbital make-up of the electronic states", "method": {"name": "r²SCAN, with Löwdin's projections of the states", "program": "our DFT code", "known_error": "In our tests on 61 crystals, our DFT code and VASP agreed within 0.05 eV on a centre and 1 point on a share nine times in ten, but another choice of orbitals often changes a share by 10 to 60% of itself, and typically moves a centre by 0.1 eV, or by 0.3 for an early metal's d and 0.7 for a metal's p."}, "notes": ["Our DFT code projects the states on free atoms' orbitals, made orthogonal by Löwdin's method, and our own script averages over energy, so counts and shares are approximate.", "A shell's centre is the mean energy of the middle 80% of its filled states, over all its element's atoms, and its marks are the means around their 10% and 90% points. Its count includes its share of the bonds, so a formally empty shell has one too.", "Energies are from the Fermi level, and states are counted down to −12 eV, or −17 for Sc 3d, Ge 4s and Ge 4p. A shell may have gaps between its marks, so its centre is a mean and needn't be a level. Weight in a distant band can pull a mark far out, and the centre too.", "Densities of states are of both spins, and are converged to about 5%, except beside narrow peaks and in dips. Those at the Fermi level are averaged over about 0.1 eV, so beside a steep edge they take in its tail.", "The rest of the states lies in shells that aren't named, such as most elements' outer s, or in no orbital, as between the atoms. Most metals' empty p shells aren't projected on, so their neighbours' counts and shares take in part of that weight.", "The d shell of Sc is wide enough to take in part of the neighbours' states, so its weight in the filled states and at the Fermi level can be too high.", "The remaining notes are on the crystal's structure and ground state.", "r²SCAN can give a metal moments that are too large, or that the real one lacks, and can choose the wrong order."], "caution": "The crystal's structure or ground state is in some doubt; see the notes after the results.", "values": {"filled_shells": {"Sc 3d": {"electrons_per_atom": 1.9, "centre_eV": -2.14, "lower_mark_eV": -6.4, "upper_mark_eV": -0.5}, "Co 3d": {"electrons_per_atom": 7.9, "centre_eV": -1.96, "lower_mark_eV": -3.6, "upper_mark_eV": -0.8}, "Ge 4s": {"electrons_per_atom": 1.4, "centre_eV": -9.32, "lower_mark_eV": -10.4, "upper_mark_eV": -6.2}, "Ge 4p": {"electrons_per_atom": 3.3, "centre_eV": -3.28, "lower_mark_eV": -5.1, "upper_mark_eV": -1.0}}, "states_at_the_fermi_level_per_eV_per_atom": 0.29, "mean_states_per_eV_per_atom_in_ranges_from_the_fermi_level": {"−1.5 to 0 eV": 0.99, "−0.3 to 0 eV": 0.31, "0 to 0.3 eV": 0.46, "0 to 1.5 eV": 0.6}, "shares_at_the_fermi_level_percent": {"Co 3d": 41, "Sc 3d": 35, "Ge 4p": 16, "Ge 4s": 1, "the rest": 7}, "states_at_the_fermi_level_per_eV_per_atom_of_its_element": {"Sc 3d": 0.3, "Co 3d": 0.36, "Ge 4s": 0.01, "Ge 4p": 0.14}}, "structure": {"cell": {"a": 6.534, "b": 4.069, "c": 6.952}, "sites": [["Sc", "4c", 0.0096, 0.25, 0.2036], ["Co", "4c", 0.3468, 0.25, 0.9401], ["Ge", "4c", 0.2134, 0.25, 0.608]], "relaxed_in": "r²SCAN", "starting_structure": "a calculated one from the Materials Project"}, "ground_state": {"method": "r²SCAN", "program": "our DFT code", "energy_above_hull_meV_per_atom": 0, "magnetic_order": "antiferromagnetic"}, "notes_on_the_results": {"notes": ["Within 1.5 eV of the Fermi level the density of states, per eV and atom and averaged over about 0.1 eV, is highest (1.58) at −1.40 eV. Within 1.5 eV of the Fermi level it is lowest (0.27) at −0.05 eV.", "The remaining notes are on the crystal's structure and ground state.", "Learned potentials relaxed some other structures of this formula and put them higher, and DFT didn't calculate them, so one may still be lower.", "In its magnetic order, a distortion strains the crystal by up to 0.4% and shifts atoms by up to 0.01 Å, which is averaged out in the structure that is given."]}, "run_times": {"this_property": ["Our DFT code, r²SCAN single point with density of states (24 atoms, 150 k-points, 800-point k-mesh for the density of states, spin-polarised): 11 min on 16 vCPUs (AMD EPYC)."]}}